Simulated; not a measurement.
{"formula": "Pr(HF)(BF4)2F", "space_group": "P2_1/m", "property": "barrier to an ion's migration", "of": {"ion": "H", "charge": 1, "mechanism": "interstitial", "path": "the easiest"}, "method": {"name": "r²SCAN in a supercell, on paths from nudged elastic bands in the learned potential PET-OMat", "program": "Our DFT code, with UPET 0.3.1 and ASE 3.30 for the paths", "known_error": "For insulators' own interstitials we have compared only four barriers with measurements, and plain r²SCAN was 0.2 to 0.4 eV too low for F in three fluorites, and 0.06 for Ag in AgBr."}, "notes": ["The barrier is the least energy, above the lowest form of one isolated interstitial, at which the hops that were found join into an endless path. The energy to make the interstitial, its binding to other defects, and zero-point motion are left out.", "The potential's own figures and the hops' lengths come from structures that the learned potential PET-OMat relaxed and DFT didn't. The potential was trained on PBE, and has no notion of charge.", "The limiting hop is that of DFT's path, and needn't be the one that sets the potential's own barrier.", "Within one search, any second potential only recalculates the energies, with no atom moved, and its figures aren't given here.", "The search follows a limited number of forms and hops, and can miss a lower path.", "Fixed settings of the search for hops, unless a run says otherwise: BFGS relaxes the defect's forms to 0.015 eV/Å or for 150 steps, whichever comes first. Each hop is first relaxed halfway along, in up to 5 of the roomiest ways past the atoms in between. Only hops that may bear on a barrier, and a few more, get a band, by one of those ways. Another way gets one only if its middle lies below that band's top, so a lower way can be missed. A band starts with 5 to 9 images between its ends, and has springs of 1 eV/Å² and the improved tangent. FIRE moves it to 0.3 eV/Å or for 25 steps, and then, with its top image climbing and looser limits for the others, to 0.04 eV/Å or for 80 steps. A band that passes a resting place is split there. A top image that hasn't settled is then moved on its own, by BFGS. A hop is given up if its ends relax to other places, if over 0.12 eV/Å is left on its top image, or if an atom jumps over 2.2 Å between images. In a larger cell BFGS relaxes each form and saddle to 0.01 eV/Å or for 110 steps, with a saddle kept from moving along its unstable mode, or along its band if none is found. It counts as lost there if its fastest atom's distance to one of its 4 nearest neighbours changes by over 0.3 Å. Any band still running 120 minutes into the search is stopped, and so is any relaxation at 180 minutes.", "Fixed settings of the denser bands in PET-OMat: up to 12 hops that still have no saddle, and may decide the easiest path or the barrier that was asked for, get such bands from two starts, and keep the lower. Those have 7 to 35 images between their ends, whatever number the run has set, and springs of 5 eV/Å². FIRE moves them whole for up to 250 steps, and only then do their top images climb, by BFGS. They are given up 220 minutes into the search, and in this potential the search's other two limits on time are 180 minutes longer than usual.", "Fixed settings of DFT's correction of a hop: it takes up to 10 quasi-Newton steps, which start from the potential's force constants and move no atom over 0.2 Å. They end once the next is predicted to change the energy by under 0.02 eV, or 0.06 after the last that is allowed, and that change is added. A saddle whose first forces reach 0.15 eV/Å (rms) is also tested by a step off it, if any step is left.", "The remaining notes are on the crystal's structure and ground state.", "Pr is calculated as trivalent, with its 4f electrons held in the core, so their moment and levels are left out. Its PAW file is pslibrary's, regenerated with an added f projector that was set by agreement with VASP.", "Pr's filled 4f level can really lie above the anions' bands, and narrow the gap greatly.", "The gap in r²SCAN is usually too narrow, unless a real 4f level lies inside it."], "caution": "Some of these results are doubtful; see the notes after them.", "structure": {"cell": {"a": 7.192, "b": 5.928, "c": 8.756, "beta": 112.88}, "sites": [["Pr", "2e", 0.2357, 0.25, 0.1582], ["B", "2e", 0.4219, 0.25, 0.8107], ["B", "2e", 0.739, 0.25, 0.5493], ["H", "2e", 0.9453, 0.25, 0.3636], ["F", "2a", 0, 0, 0], ["F", "2e", 0.2809, 0.25, 0.8868], ["F", "2e", 0.33, 0.25, 0.6428], ["F", "2e", 0.5757, 0.25, 0.3959], ["F", "2e", 0.9192, 0.25, 0.525], ["F", "2e", 0.9522, 0.25, 0.2561], ["F", "4f", 0.2695, 0.5575, 0.3605], ["F", "4f", 0.4527, 0.5573, 0.1322]], "relaxed_in": "r²SCAN", "starting_structure": "a calculated one from the Materials Project"}, "values": {"barrier_eV": 0.2, "path_crosses_the_crystal": "along b", "hops_calculated_in_DFT": [{"between": "form A and form A", "length_Å": 3.22, "direction": "along ⟨1 1 −1⟩", "saddle_above_the_lowest_form_eV": 0.19}, {"between": "form A and form D", "length_Å": 2.33, "direction": "in the ac plane", "saddle_above_the_lowest_form_eV": 0.2}, {"between": "form C and form D", "length_Å": 2.53, "saddle_above_the_lowest_form_eV": 0.2}, {"between": "form B and form C", "length_Å": 2.27, "saddle_above_the_lowest_form_eV": 0.2}], "energy_above_the_lowest_form_eV": {"form B": 0.0, "form A": 0.13, "form C": 0.15, "form D": 0.18}, "neighbours_of_the_moving_ion": {"at_the_limiting_saddle": "1 F at 0.95 Å", "nearest_other_atom_there": "F at 1.92 Å", "nearest_F_there_had_they_not_moved": "1.56 Å"}, "by_the_learned_potential_alone": {"barrier_without_size_correction_eV": null, "energies_along_the_limiting_hop_without_size_correction_eV": [0.02, 0.04, 0.17, 0.14, 0.1, 0.14, 0.2, 0.07, 0.01, 0.05, 0.08, 0.15, 0.13], "limiting_hop_bows_by_Å": 0.8}}, "ground_state": {"method": "r²SCAN", "program": "our DFT code", "energy_above_hull_meV_per_atom": 0, "magnetic_order_without_4f_moments": "none"}, "notes_on_the_results": {"notes": ["The supercell has 56 atoms and repeats every 8.9 Å, with the crystal's lattice held. The interstitial is made by adding H⁺, against a uniform background charge. That sets only the whole cell's charge, and a real interstitial may take another.", "As the potential relaxes it in this supercell, without DFT, the interstitial can rest in several forms. Form A is at (0.89, 0.11, 0.11), with 1 F at 1.06 Å, 1 more F at 1.28 Å and 1 H at 2.08 Å. Form B, which is 0.01 eV higher, is at (0.07, 0.75, 0.04), with 2 F at 1.16 Å. Form C, which is 0.12 eV higher, is at (0.12, 0.05, 0.90), with 1 F at 0.99 Å. Form D, which is 0.13 eV higher, is at (0.07, 0.61, 0.14), with 1 F at 1.00 Å. Form E, which is 0.27 eV higher, is at (0.70, 0.12, 0.19), with 1 F at 1.04 Å, 1 more F at 1.33 Å and 1 H at 1.77 Å. Form F, which is 0.27 eV higher, is at (0.11, 0.25, 0.59), with 1 F at 1.06 Å. Form G, which is 0.28 eV higher, is at (0.73, 0.17, 0.04), with 1 F at 0.98 Å. Form H, which is 0.28 eV higher, is at (0.29, 0.13, 0.54), with 1 F at 1.06 Å.", "The path passes a resting place that DFT didn't calculate, and that the potential, on a structure that it alone relaxed, puts within 0.06 eV of the lowest form. If DFT had it lower than that form, the barrier would be higher by the difference.", "The barrier isn't corrected for the strain between the defect and its periodic copies, which is often worth 0.1 eV. The potential's correction, from a cell of 280 atoms (14.8 Å), wasn't applied, since not every form and saddle could be followed into that cell. With the larger cell's energies, the potential's own barrier would go from 0.21 to 0.29 eV. No elastic band was run there, and its forms and saddles were only relaxed again, so one of them may have turned into another.", "In the potential, and before any correction for the cell's size, the limiting hop has a resting place on the way, 0.20 eV below the saddle.", "The interstitial and the saddle were both started with a spin, and ended with none.", "On the potential's interstitial and saddle, r²SCAN found forces of 0.13 eV/Å (rms). Relaxing them in r²SCAN moved atoms by up to 0.08 Å. That took 1 step for the interstitial and 1 step for the saddle.", "Of 80 candidate hops, the potential has a finished band for 17. The search dropped 6 of the 80 beforehand, for lying over about 5 eV halfway or for sliding to another resting place. With no correction for the cell's size, it has the limiting hop's top at 0.20 eV. The lowest hops that this calculation left to the potential are one from form F to form H, of 1.64 Å, with its top at 0.53 eV; one from form A to form F, in which 2 atoms move, but not in step, by 2.27 and 1.83 Å, at 0.60 eV; one from form C to form F, in which 2 atoms move, but not in step, by 2.78 and 1.83 Å, at 0.62 eV. Those with no finished band include one from form E to form G, of 3.42 Å, whose roughly relaxed middle lies at 0.39 eV.", "No barrier is given for all three directions, since the search in the learned potential failed to reach the saddle of a hop that may decide the barrier.", "The potential's own barrier has no value, since the interstitial's forms shift against each other by 0.17 eV between supercells of 56 and 280 atoms. Taken as they stand, its energies give 0.21 eV in this supercell."]}, "run_times": {"this_property": ["The learned potential PET-OMat, relaxations and nudged elastic bands for an interstitial's hops, then single points of the smaller cell in MACE-MPA-0 (57 atoms, at least 17 paths, minima and saddles relaxed again with 281 atoms): 2.3 h on 16 vCPUs (AMD EPYC).", "The learned potential PET-OMat, finite-difference Hessian to precondition DFT's steps, 8 runs (57 atoms): 45 to 61 s each on 4 vCPUs (AMD EPYC), summing to 6.4 min.", "Our DFT code, r²SCAN single point, 2 runs (57 atoms, 1 k-point, spin-polarised, charged cell): 14 to 41 s each on 16 vCPUs (Intel Xeon).", "Our DFT code, r²SCAN single point, 20 runs (57 atoms, 1 k-point, spin-polarised, charged cell): 21 to 35 s each on 4 vCPUs, summing to 9.3 min.", "Together these used 38 vCPU-hours."]}}